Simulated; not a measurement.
{"material": "Li on Ga₂AsP(110)", "family": "semiconductors under one contact", "design": {"semiconductor": "Ga2AsP", "face": "(110)", "contact": "Li"}, "name": "Li on Ga₂AsP(110)", "semiconductor": "Ga2AsP", "semiconductor_face": "(110)", "contact": "Li", "contact_structure": "bcc", "contact_space_group": "Im-3m", "spin": "none, so any magnetic order is left out", "terminating_element": null, "segregated_element": null, "method": "Periodic cells of alternating semiconductor and contact, each with two interfaces and its own orientation of the contact, which takes the strain. The learned potential PET-MAD chose each cell's endings and arrangement. Our DFT code then relaxed all but the semiconductor's middle in r²SCAN (PAW, 480 eV). A barrier joins r²SCAN's Fermi level to the bulk's HSE06 band edges through the electrostatic potential in that middle, with spin–orbit coupling in the valence edge. It and the interface energy are means of the cell's two interfaces. The interface energy is against the bulk semiconductor and the strained contact, whose strain energy is the learned potential's, at the chemical potentials given, which are in the middle of any range that is left free, and against the pure element for any added atoms. That with no reservoir has each cell at the potentials that favour it least, of those that the two crystals allow with the difference between the two mixed elements held as given. A relaxation has settled once its forces are under 0.12 eV/Å and the next step promises under 0.03 eV, or once they are under 0.35 eV/Å and two steps have gained under 0.03 eV.", "check_against_measurements": {"summary": "The calculated electron barriers were compared with 84 published values, for cleanly laid metals and a few silicides on 16 semiconductors, and their difference between two semiconductors under one contact was 0.42 eV off (root mean square), or 0.38 eV without two partly finished cases. Diamond, SiC, GaN and ZnO were then set aside, as their barriers had been 0.6 to 1.2 eV off in separate checks of changing the contact, and on the other eleven it was 0.30 eV off, against 0.58 eV for predicting none, with barriers that were 0.16 eV too low on average, and nearly 0.4 eV on ZnS, ZnTe and CdTe. The difference between two contacts on one III–V crystal was worse than predicting none, and so was that between two nitrides or other such compounds on Si or Ge. On Ge, counting a later comparison, six of the seven contacts that were calculated under 0.35 eV measure 0.49 to 0.60. The ordered alloys, InAs, GaSb, AlSb, AlP, BP, BAs, BeTe, CdSe, the polar faces of CdS, compound contacts on any of these but Si and Ge, hole barriers, interface energies and the effect of changing the face are unchecked.", "properties": {"electron barrier": {"bar": "missed, with an error in a change of 0.42 eV, against a bar of 0.40 and 1.50 for predicting no change, once two partly finished cases are counted", "least_change_taken_as_resolved": "0.45 eV"}}, "failed": {"a barrier's change between two contacts on one III–V crystal": "an error in a change of 0.22 eV, against a bar of 0.40 and 0.17 for predicting no change", "a barrier's change between two nitrides or other such compounds on Si or Ge": "an error in a change of 0.36 eV, against a bar of 0.40 and 0.26 for predicting no change"}}, "notes": ["arsenic's chemical potential is against its layers as r²SCAN relaxed them, which lie much further apart than in grey arsenic", "every interface is clean and at 0 K; the search lets the outer 3 to 4 Å of each crystal mix, which for a reactive metal can take up most or all of the contact, as that may be only 11 Å thick", "the search is short and can miss the lowest arrangement, and the barriers have no image lowering or band bending", "the k-mesh is shifted to leave out the zone's centre, so states at a band's very edge aren't sampled; a negative barrier means that the Fermi level lies in the band, and its size is rough", "VASP supplied the band edges' small steps from the k-mesh to the true extrema, and the spin–orbit shift", "the two mixed elements' chemical potentials differ as the energies of formation of GaAs and GaP do, or as nearly as the contact allows", "Ga₂AsP is an ordered crystal, which stands for the alloy with equal parts"], "caution": "Some of these results are doubtful; see the notes after them.", "electron_barrier_eV": 0.26, "hole_barrier_eV": 1.55, "hse06_band_gap_eV": 1.81, "interface_energy_J_per_m2": -2.47, "interface_energy_with_no_reservoir_J_per_m2": -2.13, "values_are": "means over the cells", "cells_without_a_result": 0, "barrier_standard_error_eV": 0.08, "barrier_standard_error_is": "from the 0.14 eV by which such a contact's cells usually scatter", "chemical_potentials_against_the_elements_eV": {"Ga": -0.44, "As": -0.44, "P": -0.59, "Li": 0.0}, "cells": [{"contact_face": "(110)", "contact_strains_percent": [-2.0, -2.1], "area_angstrom2": 65.6, "formula": "As22Ga36Li47P20", "electron_barrier_eV": 0.29, "hole_barrier_eV": 1.51, "interface_energy_J_per_m2": -2.65, "rough_electron_barriers_at_the_semiconductors_upper_and_lower_faces_from_the_field_in_its_middle_eV": [0.17, 0.42], "depth_of_the_deepest_atom_whose_bonding_differs_from_the_bulks_angstrom": 5.9, "k_mesh": [4, 4, 1], "largest_force_eV_per_angstrom": 0.056, "relaxation_settled": true, "thickest_mixed_layer_angstrom": 7.0, "contact_atoms": 47, "contact_atoms_over_3.6_angstrom_from_the_semiconductors": 0, "structure_from_the_learned_potential": {"lattice_angstrom": [[3.93, 5.561, 0.0], [-7.861, 5.561, 0.0], [3.727, 2.384, 36.33]], "species": ["As", "Ga", "As", "Li", "Li", "Li", "Li", "Li", "Li", "Li", "Li", "As", "Li", "Li", "As", "Ga", "Li", "Li", "Li", "Ga", "Li", "P", "Li", "P", "P", "Ga", "Li", "Li", "Ga", "As", "As", "Ga", "Ga", "As", "Ga", "P", "Ga", "P", "Ga", "P", "As", "Ga", "As", "Ga", "As", "Ga", "Ga", "P", "Ga", "P", "Ga", "P", "As", "Ga", "As", "Ga", "As", "Ga", "Ga", "P", "Ga", "P", "Ga", "P", "As", "Ga", "As", "Ga", "As", "Ga", "Ga", "P", "Ga", "P", "Ga", "P", "As", "As", "As", "Ga", "Ga", "Ga", "Ga", "Ga", "Ga", "P", "P", "P", "Li", "Li", "Li", "Li", "Li", "P", "P", "Li", "Li", "As", "Li", "Li", "Li", "Li", "Li", "Li", "Li", "Ga", "Ga", "As", "As", "Li", "Li", "Li", "Li", "Li", "Li", "Li", "Li", "Li", "Li", "Li", "Li", "Li", "Li", "Li", "Li"], "cartesian_positions_angstrom": [[-2.202, 6.98, -15.07], [-1.853, 2.204, -15.378], [-7.122, 5.81, -14.669], [-1.943, 4.654, -13.96], [0.235, 5.96, -14.453], [-0.448, 8.534, -14.065], [-4.54, 6.018, -14.414], [-3.592, 8.904, -14.065], [0.567, 2.719, -14.156], [2.65, 5.665, -13.046], [-2.863, 6.737, -12.391], [0.383, 4.469, -12.351], [-1.913, 2.843, -12.322], [-6.066, 5.944, -12.308], [-3.943, 4.428, -12.105], [-5.066, 8.66, -11.816], [-0.015, 7.022, -11.352], [0.186, 2.466, -10.953], [-2.213, 9.092, -11.1], [-4.015, 10.961, -10.319], [-1.452, 4.577, -10.293], [-1.832, 1.615, -9.974], [1.334, 4.825, -10.037], [-2.031, 7.003, -9.922], [-5.822, 7.102, -9.85], [-3.962, 5.658, -9.926], [0.018, 6.641, -8.63], [0.019, 1.354, -8.184], [-2.057, 8.284, -7.919], [-3.885, 9.876, -7.951], [-4.008, 4.199, -7.938], [-1.986, 2.887, -7.856], [-5.779, 8.415, -7.769], [0.043, 4.221, -7.936], [-3.918, 5.585, -5.905], [-1.975, 6.955, -5.935], [0.003, 0.053, -5.833], [-5.872, 6.956, -5.904], [0.001, 5.59, -5.882], [1.962, 6.979, -5.944], [-3.93, 4.171, -3.931], [-1.965, 8.293, -3.931], [-3.93, 9.732, -3.931], [-5.896, 8.293, -3.931], [0.0, 4.171, -3.931], [-1.965, 2.732, -3.931], [-3.93, 5.61, -1.965], [-1.965, 6.951, -1.965], [0.0, 0.049, -1.965], [-5.896, 6.951, -1.965], [0.0, 5.61, -1.965], [1.965, 6.951, -1.965], [-3.93, 4.171, 0.0], [-1.965, 8.293, 0.0], [-3.93, 9.732, 0.0], [-5.896, 8.293, 0.0], [0.0, 4.171, 0.0], [-1.965, 2.732, 0.0], [-3.93, 5.61, 1.965], [-1.965, 6.951, 1.965], [0.0, 0.049, 1.965], [-5.896, 6.951, 1.965], [0.0, 5.61, 1.965], [1.965, 6.951, 1.965], [-3.93, 4.171, 3.931], [-1.965, 8.293, 3.931], [-3.93, 9.732, 3.931], [-5.896, 8.293, 3.931], [0.0, 4.171, 3.931], [-1.965, 2.732, 3.931], [-3.937, 5.587, 5.921], [-1.971, 6.933, 5.874], [-0.02, 0.064, 5.873], [-5.9, 6.928, 5.88], [0.006, 5.612, 5.893], [1.956, 6.965, 5.892], [0.008, 4.166, 7.886], [-3.942, 4.171, 7.945], [-3.96, 9.735, 7.858], [-1.967, 2.746, 7.829], [-1.971, 8.281, 7.796], [-5.924, 8.235, 7.83], [0.049, 5.64, 9.818], [-4.013, 11.182, 9.872], [-3.934, 5.573, 9.989], [-1.948, 6.993, 9.802], [1.969, 7.078, 9.823], [-5.954, 6.944, 9.86], [-4.022, 8.325, 10.039], [-1.719, 3.672, 11.192], [-1.881, 9.23, 10.897], [1.639, 3.534, 11.199], [0.068, 7.683, 11.36], [-4.0, 9.875, 11.92], [-3.934, 4.482, 12.179], [2.342, 6.335, 12.243], [-6.139, 5.982, 12.22], [0.055, 5.123, 12.292], [-2.224, 6.342, 12.294], [0.562, 3.187, 13.822], [-4.38, 7.82, 13.296], [-1.852, 4.395, 13.872], [-2.118, 9.39, 13.585], [0.074, 7.08, 14.062], [3.157, 5.065, 14.233], [-3.718, 10.808, 16.87], [-6.493, 6.575, 15.013], [-1.364, 1.933, 14.773], [-2.359, 7.191, 14.817], [-2.523, 3.167, 16.684], [1.416, 5.913, 16.474], [-5.333, 6.148, 17.598], [-1.668, 8.91, 16.544], [-1.933, 6.08, 17.008], [0.205, 2.535, 16.776], [-4.383, 8.271, 16.051], [-4.138, 5.489, 14.576], [1.002, 7.084, 19.629], [2.194, 4.127, 18.364], [-3.076, 9.339, 19.406], [-2.418, 6.439, 20.017], [-0.55, 4.126, 19.453], [-0.271, 0.848, 19.319], [-5.404, 7.584, 20.266], [-3.898, 4.147, 19.19]]}, "structure_relaxed_in_r2scan": {"lattice_angstrom": [[3.93, 5.561, 0.0], [-7.861, 5.561, 0.0], [3.725, 2.361, 36.235]], "species": ["As", "Ga", "As", "Li", "Li", "Li", "Li", "Li", "Li", "Li", "Li", "As", "Li", "Li", "As", "Ga", "Li", "Li", "Li", "Ga", "Li", "P", "Li", "P", "P", "Ga", "Li", "Li", "Ga", "As", "As", "Ga", "Ga", "As", "Ga", "P", "Ga", "P", "Ga", "P", "As", "Ga", "As", "Ga", "As", "Ga", "Ga", "P", "Ga", "P", "Ga", "P", "As", "Ga", "As", "Ga", "As", "Ga", "Ga", "P", "Ga", "P", "Ga", "P", "As", "Ga", "As", "Ga", "As", "Ga", "Ga", "P", "Ga", "P", "Ga", "P", "As", "As", "As", "Ga", "Ga", "Ga", "Ga", "Ga", "Ga", "P", "P", "P", "Li", "Li", "Li", "Li", "Li", "P", "P", "Li", "Li", "As", "Li", "Li", "Li", "Li", "Li", "Li", "Li", "Ga", "Ga", "As", "As", "Li", "Li", "Li", "Li", "Li", "Li", "Li", "Li", "Li", "Li", "Li", "Li", "Li", "Li", "Li", "Li"], "cartesian_positions_angstrom": [[-2.222, 6.962, -15.035], [-2.014, 2.277, -15.314], [-7.039, 5.677, -14.678], [-1.973, 4.646, -13.958], [0.196, 6.009, -14.405], [-0.587, 8.668, -14.106], [-4.522, 5.957, -14.468], [-3.712, 8.846, -14.112], [0.587, 2.605, -14.143], [2.683, 5.677, -13.137], [-2.913, 6.767, -12.399], [0.363, 4.416, -12.377], [-1.954, 2.806, -12.345], [-6.028, 5.954, -12.346], [-3.927, 4.43, -12.043], [-5.131, 8.671, -11.755], [-0.033, 6.985, -11.38], [0.178, 2.325, -11.057], [-2.209, 9.122, -11.05], [-4.069, 10.955, -10.524], [-1.523, 4.531, -10.365], [-1.864, 1.584, -9.975], [1.308, 4.741, -10.041], [-2.042, 6.997, -9.9], [-5.818, 7.193, -9.799], [-4.013, 5.707, -9.906], [0.002, 6.579, -8.677], [0.075, 1.337, -8.328], [-2.056, 8.303, -7.917], [-3.863, 9.915, -8.0], [-3.986, 4.2, -7.924], [-1.979, 2.829, -7.862], [-5.717, 8.403, -7.76], [0.048, 4.18, -7.905], [-3.915, 5.592, -5.915], [-1.964, 6.963, -5.916], [0.029, 0.05, -5.879], [-5.855, 6.967, -5.86], [0.003, 5.58, -5.902], [1.967, 6.965, -5.905], [-3.93, 4.171, -3.931], [-1.965, 8.293, -3.931], [-3.93, 9.732, -3.931], [-5.896, 8.293, -3.931], [0.0, 4.171, -3.931], [-1.965, 2.732, -3.931], [-3.93, 5.61, -1.965], [-1.965, 6.951, -1.965], [0.0, 0.049, -1.965], [-5.896, 6.951, -1.965], [0.0, 5.61, -1.965], [1.965, 6.951, -1.965], [-3.93, 4.171, 0.0], [-1.965, 8.293, 0.0], [-3.93, 9.732, 0.0], [-5.896, 8.293, 0.0], [0.0, 4.171, 0.0], [-1.965, 2.732, 0.0], [-3.93, 5.61, 1.965], [-1.965, 6.951, 1.965], [0.0, 0.049, 1.965], [-5.896, 6.951, 1.965], [0.0, 5.61, 1.965], [1.965, 6.951, 1.965], [-3.93, 4.171, 3.931], [-1.965, 8.293, 3.931], [-3.93, 9.732, 3.931], [-5.896, 8.293, 3.931], [0.0, 4.171, 3.931], [-1.965, 2.732, 3.931], [-3.943, 5.587, 5.926], [-1.977, 6.936, 5.866], [-0.028, 0.053, 5.888], [-5.909, 6.928, 5.876], [0.0, 5.607, 5.906], [1.954, 6.963, 5.886], [-0.004, 4.167, 7.882], [-3.947, 4.179, 7.928], [-3.979, 9.73, 7.871], [-1.976, 2.738, 7.838], [-1.982, 8.284, 7.79], [-5.945, 8.227, 7.84], [0.03, 5.63, 9.843], [-4.041, 11.18, 9.909], [-3.923, 5.578, 9.99], [-1.958, 7.004, 9.772], [1.946, 7.071, 9.826], [-5.972, 6.935, 9.845], [-4.05, 8.312, 10.093], [-1.703, 3.565, 11.346], [-1.886, 9.303, 10.803], [1.599, 3.452, 11.358], [0.035, 7.672, 11.439], [-4.0, 9.879, 11.915], [-3.946, 4.493, 12.12], [2.308, 6.251, 12.356], [-6.177, 6.025, 12.329], [0.01, 5.141, 12.264], [-2.268, 6.358, 12.318], [0.702, 3.532, 14.177], [-4.429, 7.925, 13.436], [-1.885, 4.407, 13.883], [-2.05, 9.329, 13.516], [0.118, 6.941, 14.2], [3.428, 5.085, 14.348], [-3.603, 10.777, 17.003], [-6.454, 6.739, 15.083], [-1.279, 1.971, 14.641], [-2.36, 7.176, 14.76], [-2.513, 3.158, 16.595], [1.752, 5.954, 16.445], [-5.233, 6.138, 17.604], [-1.734, 8.905, 16.496], [-1.866, 6.058, 16.952], [0.133, 2.462, 16.886], [-4.429, 8.341, 16.145], [-4.212, 5.539, 14.601], [1.041, 7.046, 19.565], [2.095, 4.196, 18.314], [-3.028, 9.226, 19.304], [-2.399, 6.374, 19.911], [-0.632, 4.138, 19.403], [-0.243, 0.819, 19.347], [-5.353, 7.661, 20.166], [-3.872, 4.112, 19.11]]}}, {"contact_face": "(110)", "contact_strains_percent": [-3.5, -3.6], "area_angstrom2": 87.4, "formula": "As31Ga51Li66P29", "electron_barrier_eV": 0.32, "hole_barrier_eV": 1.48, "interface_energy_J_per_m2": -2.48, "rough_electron_barriers_at_the_semiconductors_upper_and_lower_faces_from_the_field_in_its_middle_eV": [0.22, 0.43], "depth_of_the_deepest_atom_whose_bonding_differs_from_the_bulks_angstrom": 4.1, "k_mesh": [6, 2, 1], "largest_force_eV_per_angstrom": 0.277, "relaxation_settled": true, "thickest_mixed_layer_angstrom": 9.2, "contact_atoms": 66, "contact_atoms_over_3.6_angstrom_from_the_semiconductors": 3, "structure_from_the_learned_potential": {"lattice_angstrom": [[0.0, 5.561, 0.0], [-15.722, 0.0, 0.0], [-1.564, 1.367, 39.45]], "species": ["P", "P", "Ga", "Ga", "Li", "Li", "Li", "Li", "Li", "Li", "Li", "Li", "As", "P", "Li", "Li", "Li", "Li", "Li", "P", "Li", "P", "Li", "Li", "Li", "Li", "Li", "Li", "Li", "As", "Ga", "Ga", "Ga", "As", "As", "Ga", "As", "P", "P", "Li", "Ga", "P", "Ga", "P", "Ga", "Ga", "Ga", "Ga", "Ga", "Ga", "As", "As", "As", "As", "Ga", "P", "Ga", "P", "Ga", "P", "Ga", "P", "As", "Ga", "As", "Ga", "As", "Ga", "As", "Ga", "Ga", "P", "Ga", "P", "Ga", "P", "Ga", "P", "As", "Ga", "As", "Ga", "As", "Ga", "As", "Ga", "Ga", "P", "Ga", "P", "Ga", "P", "Ga", "P", "As", "Ga", "As", "Ga", "As", "Ga", "As", "Ga", "Ga", "P", "Ga", "P", "Ga", "P", "Ga", "P", "As", "As", "As", "Ga", "Ga", "As", "Ga", "Ga", "Ga", "P", "Ga", "Ga", "P", "Ga", "P", "P", "Li", "Li", "Li", "Li", "Li", "Li", "Li", "As", "As", "Li", "Li", "Li", "As", "Li", "Li", "Li", "Li", "As", "Li", "Li", "Li", "Li", "Li", "Li", "Li", "Li", "Ga", "As", "As", "Li", "Li", "Li", "Li", "Li", "Li", "Li", "Li", "Li", "Li", "Li", "Li", "Li", "Li", "Li", "Li", "Li", "Li", "Li", "Li", "Li", "Li"], "cartesian_positions_angstrom": [[-8.158, 1.404, -18.763], [-0.222, 4.986, -17.22], [-4.428, 4.314, -17.548], [-13.539, 5.929, -17.39], [-9.022, 3.289, -17.636], [-7.408, 5.471, -16.906], [-14.443, 3.141, -16.751], [-6.337, 2.668, -16.395], [-10.102, 0.454, -17.406], [-11.761, 3.13, -16.721], [-2.28, 0.331, -16.256], [-1.823, 3.263, -16.328], [-9.571, 4.356, -15.552], [-13.339, 1.666, -15.201], [-8.721, 1.934, -14.565], [-15.502, 0.517, -15.127], [-4.094, 3.069, -14.802], [-4.864, 5.787, -15.426], [-11.802, 5.418, -15.06], [-1.87, 1.84, -14.223], [-11.515, 2.743, -13.948], [-6.193, 1.702, -14.076], [-7.349, 4.424, -14.219], [-15.246, 2.778, -13.948], [-1.831, 5.013, -13.465], [-9.791, 5.303, -13.134], [-3.895, 1.124, -13.03], [-13.582, 0.303, -12.911], [-6.143, 5.699, -12.166], [-3.902, 4.242, -12.032], [-9.815, 2.33, -12.04], [-5.969, 2.84, -11.921], [-1.816, 2.765, -11.932], [-15.616, 4.337, -11.971], [-11.748, 4.271, -11.88], [-13.682, 2.737, -11.824], [-7.995, 4.157, -11.758], [-1.946, 1.417, -9.953], [-5.851, 1.425, -9.923], [-9.896, 3.993, -9.971], [-3.882, 5.57, -9.931], [-13.786, 1.472, -9.802], [0.02, 5.625, -9.886], [-9.842, 1.391, -9.755], [-11.889, 5.678, -9.828], [-7.819, 5.659, -9.786], [-1.95, 2.733, -7.922], [-5.866, 2.745, -7.885], [-13.774, 2.75, -7.811], [-9.831, 2.684, -7.719], [-3.909, 4.186, -7.924], [-0.007, 4.196, -7.903], [-11.794, 4.171, -7.865], [-7.851, 4.162, -7.849], [-11.816, 0.038, -5.883], [-13.771, 1.381, -5.887], [-7.824, 0.039, -5.876], [-9.822, 1.335, -5.839], [-3.913, 0.04, -5.908], [-5.878, 1.392, -5.929], [-0.023, 0.042, -5.9], [-1.969, 1.404, -5.936], [-11.791, 4.171, -3.931], [-13.756, 2.732, -3.931], [-7.861, 4.171, -3.931], [-9.826, 2.732, -3.931], [-3.93, 4.171, -3.931], [-5.896, 2.732, -3.931], [0.0, 4.171, -3.931], [-1.965, 2.732, -3.931], [-11.791, 0.049, -1.965], [-13.756, 1.39, -1.965], [-7.861, 0.049, -1.965], [-9.826, 1.39, -1.965], [-3.93, 0.049, -1.965], [-5.896, 1.39, -1.965], [0.0, 0.049, -1.965], [-1.965, 1.39, -1.965], [-11.791, 4.171, 0.0], [-13.756, 2.732, 0.0], [-7.861, 4.171, 0.0], [-9.826, 2.732, 0.0], [-3.93, 4.171, 0.0], [-5.896, 2.732, 0.0], [0.0, 4.171, 0.0], [-1.965, 2.732, 0.0], [-11.791, 0.049, 1.965], [-13.756, 1.39, 1.965], [-7.861, 0.049, 1.965], [-9.826, 1.39, 1.965], [-3.93, 0.049, 1.965], [-5.896, 1.39, 1.965], [0.0, 0.049, 1.965], [-1.965, 1.39, 1.965], [-11.791, 4.171, 3.931], [-13.756, 2.732, 3.931], [-7.861, 4.171, 3.931], [-9.826, 2.732, 3.931], [-3.93, 4.171, 3.931], [-5.896, 2.732, 3.931], [0.0, 4.171, 3.931], [-1.965, 2.732, 3.931], [-11.782, 0.025, 5.912], [-13.741, 1.363, 5.871], [-7.869, 0.046, 5.904], [-9.835, 1.388, 5.92], [-3.955, 0.019, 5.914], [-5.902, 1.387, 5.908], [0.01, 0.046, 5.876], [-1.98, 1.342, 5.823], [-0.0, 4.188, 7.862], [-7.877, 4.16, 7.908], [-11.806, 4.16, 7.954], [-1.937, 2.687, 7.693], [-13.809, 2.682, 7.792], [-3.93, 4.184, 7.959], [-5.893, 2.719, 7.857], [-9.834, 2.698, 7.891], [-7.856, 5.595, 9.87], [-1.888, 1.437, 9.695], [-3.922, 0.265, 9.914], [-11.757, 5.741, 9.854], [-13.782, 1.451, 9.861], [-15.74, 5.422, 10.044], [-5.941, 1.48, 9.902], [-9.807, 1.52, 9.966], [-13.554, 3.895, 10.291], [-2.216, 3.913, 10.008], [-5.63, 3.771, 10.781], [-0.116, 2.541, 11.03], [-9.902, 3.914, 11.082], [-7.828, 2.064, 11.512], [-14.339, 6.136, 12.188], [-12.086, 4.688, 12.31], [-7.716, 4.637, 12.24], [-14.194, 3.476, 13.19], [-5.533, 0.616, 12.499], [-2.671, 2.072, 11.951], [-3.582, 4.582, 12.143], [-11.762, 1.986, 11.787], [-1.1, 4.927, 12.528], [-5.517, 3.542, 13.495], [-9.945, 5.641, 13.551], [-16.24, 1.912, 13.504], [-8.863, 3.048, 13.883], [-11.481, 3.359, 14.657], [-2.525, 3.208, 14.633], [-3.128, 0.535, 14.191], [-7.446, 5.868, 14.642], [-12.737, 0.512, 14.623], [-15.264, 2.951, 15.608], [-0.314, 0.283, 15.405], [-10.072, 1.563, 16.048], [-5.09, 1.792, 15.347], [-9.315, 4.397, 15.865], [-2.94, 1.481, 17.063], [-1.75, 4.386, 17.792], [-0.102, 1.816, 18.102], [-5.386, 2.18, 18.045], [-4.778, 4.732, 16.325], [-7.99, 0.254, 17.428], [-7.322, 2.851, 16.183], [-11.42, 5.045, 17.026], [-9.233, 3.137, 18.151], [-14.252, 4.816, 17.584], [-12.706, 2.069, 17.172], [-3.559, 5.917, 20.604], [-1.89, 2.71, 20.61], [-0.581, 0.102, 20.259], [-5.628, 4.981, 19.292], [-5.459, 2.983, 21.331], [-7.994, 4.464, 20.394], [-7.558, 1.636, 20.206], [-11.765, 3.603, 19.58], [-10.457, 1.004, 19.151], [-14.54, 3.326, 20.02], [-13.515, 0.646, 20.035]]}, "structure_relaxed_in_r2scan": {"lattice_angstrom": [[0.0, 5.561, 0.0], [-15.722, 0.0, 0.0], [-1.304, 1.39, 39.556]], "species": ["P", "P", "Ga", "Ga", "Li", "Li", "Li", "Li", "Li", "Li", "Li", "Li", "As", "P", "Li", "Li", "Li", "Li", "Li", "P", "Li", "P", "Li", "Li", "Li", "Li", "Li", "Li", "Li", "As", "Ga", "Ga", "Ga", "As", "As", "Ga", "As", "P", "P", "Li", "Ga", "P", "Ga", "P", "Ga", "Ga", "Ga", "Ga", "Ga", "Ga", "As", "As", "As", "As", "Ga", "P", "Ga", "P", "Ga", "P", "Ga", "P", "As", "Ga", "As", "Ga", "As", "Ga", "As", "Ga", "Ga", "P", "Ga", "P", "Ga", "P", "Ga", "P", "As", "Ga", "As", "Ga", "As", "Ga", "As", "Ga", "Ga", "P", "Ga", "P", "Ga", "P", "Ga", "P", "As", "Ga", "As", "Ga", "As", "Ga", "As", "Ga", "Ga", "P", "Ga", "P", "Ga", "P", "Ga", "P", "As", "As", "As", "Ga", "Ga", "As", "Ga", "Ga", "Ga", "P", "Ga", "Ga", "P", "Ga", "P", "P", "Li", "Li", "Li", "Li", "Li", "Li", "Li", "As", "As", "Li", "Li", "Li", "As", "Li", "Li", "Li", "Li", "As", "Li", "Li", "Li", "Li", "Li", "Li", "Li", "Li", "Ga", "As", "As", "Li", "Li", "Li", "Li", "Li", "Li", "Li", "Li", "Li", "Li", "Li", "Li", "Li", "Li", "Li", "Li", "Li", "Li", "Li", "Li", "Li", "Li"], "cartesian_positions_angstrom": [[-8.376, 1.154, -19.137], [-0.325, 4.998, -17.329], [-4.427, 4.153, -17.562], [-13.614, 5.931, -17.713], [-8.986, 2.998, -17.764], [-7.737, 5.649, -17.076], [-14.386, 3.192, -16.94], [-6.494, 3.259, -16.007], [-10.262, 0.032, -17.908], [-11.73, 2.736, -16.989], [-2.377, 0.284, -16.259], [-1.821, 3.204, -16.4], [-9.487, 4.318, -15.718], [-13.333, 1.532, -15.459], [-8.546, 2.498, -14.198], [-15.538, 0.59, -15.341], [-4.054, 3.26, -14.689], [-5.102, 6.241, -16.091], [-11.865, 5.236, -15.668], [-1.806, 1.854, -14.209], [-11.689, 2.631, -13.989], [-6.123, 1.71, -14.033], [-7.514, 5.296, -14.204], [-15.104, 2.719, -14.012], [-1.624, 5.042, -13.424], [-10.032, 5.344, -13.296], [-3.899, 0.788, -13.523], [-13.514, 0.279, -13.167], [-6.006, 5.699, -12.074], [-3.842, 4.246, -11.991], [-9.944, 2.375, -11.989], [-5.935, 2.876, -11.937], [-1.789, 2.726, -11.942], [-15.534, 4.252, -11.921], [-11.781, 4.235, -11.828], [-13.644, 2.549, -11.857], [-8.007, 4.21, -11.856], [-1.919, 1.406, -9.928], [-5.836, 1.455, -9.913], [-9.868, 4.04, -9.963], [-3.859, 5.602, -9.935], [-13.782, 1.448, -9.735], [0.046, 5.595, -9.902], [-9.841, 1.396, -9.745], [-11.9, 5.658, -9.825], [-7.811, 5.686, -9.853], [-1.942, 2.729, -7.93], [-5.864, 2.759, -7.891], [-13.77, 2.731, -7.795], [-9.821, 2.683, -7.733], [-3.903, 4.194, -7.922], [0.003, 4.187, -7.889], [-11.786, 4.159, -7.846], [-7.848, 4.179, -7.88], [-11.804, 0.041, -5.892], [-13.764, 1.379, -5.855], [-7.822, 0.039, -5.9], [-9.81, 1.344, -5.834], [-3.911, 0.042, -5.921], [-5.875, 1.4, -5.92], [-0.018, 0.042, -5.911], [-1.966, 1.408, -5.923], [-11.791, 4.171, -3.931], [-13.756, 2.732, -3.931], [-7.861, 4.171, -3.931], [-9.826, 2.732, -3.931], [-3.93, 4.171, -3.931], [-5.896, 2.732, -3.931], [0.0, 4.171, -3.931], [-1.965, 2.732, -3.931], [-11.791, 0.049, -1.965], [-13.756, 1.39, -1.965], [-7.861, 0.049, -1.965], [-9.826, 1.39, -1.965], [-3.93, 0.049, -1.965], [-5.896, 1.39, -1.965], [0.0, 0.049, -1.965], [-1.965, 1.39, -1.965], [-11.791, 4.171, 0.0], [-13.756, 2.732, 0.0], [-7.861, 4.171, 0.0], [-9.826, 2.732, 0.0], [-3.93, 4.171, 0.0], [-5.896, 2.732, 0.0], [0.0, 4.171, 0.0], [-1.965, 2.732, 0.0], [-11.791, 0.049, 1.965], [-13.756, 1.39, 1.965], [-7.861, 0.049, 1.965], [-9.826, 1.39, 1.965], [-3.93, 0.049, 1.965], [-5.896, 1.39, 1.965], [0.0, 0.049, 1.965], [-1.965, 1.39, 1.965], [-11.791, 4.171, 3.931], [-13.756, 2.732, 3.931], [-7.861, 4.171, 3.931], [-9.826, 2.732, 3.931], [-3.93, 4.171, 3.931], [-5.896, 2.732, 3.931], [0.0, 4.171, 3.931], [-1.965, 2.732, 3.931], [-11.786, 0.022, 5.934], [-13.741, 1.374, 5.869], [-7.875, 0.047, 5.921], [-9.838, 1.394, 5.914], [-3.955, 0.027, 5.92], [-5.906, 1.389, 5.897], [0.015, 0.041, 5.888], [-1.977, 1.341, 5.809], [-0.006, 4.186, 7.849], [-7.879, 4.165, 7.909], [-11.816, 4.178, 7.968], [-1.94, 2.688, 7.691], [-13.802, 2.684, 7.821], [-3.931, 4.188, 7.939], [-5.895, 2.719, 7.86], [-9.852, 2.704, 7.903], [-7.849, 5.607, 9.891], [-1.886, 1.425, 9.665], [-3.92, 0.263, 9.93], [-11.789, 5.722, 9.949], [-13.812, 1.429, 9.842], [-15.735, 5.422, 10.059], [-5.936, 1.488, 9.889], [-9.812, 1.512, 9.958], [-13.557, 3.799, 10.513], [-2.197, 3.905, 10.056], [-5.623, 3.77, 10.841], [-0.102, 2.517, 11.044], [-9.893, 3.907, 11.089], [-7.854, 2.021, 11.618], [-14.317, 6.136, 12.345], [-12.067, 4.656, 12.332], [-7.688, 4.653, 12.216], [-14.049, 3.344, 13.831], [-5.423, 0.694, 12.687], [-2.699, 1.994, 11.953], [-3.55, 4.618, 12.13], [-11.596, 1.947, 12.016], [-1.025, 4.702, 12.645], [-5.58, 3.661, 13.542], [-9.836, 5.615, 13.548], [-16.339, 2.034, 13.427], [-8.832, 3.083, 13.922], [-11.334, 3.246, 14.774], [-2.918, 3.203, 14.453], [-2.775, 0.526, 14.341], [-7.48, 5.985, 14.642], [-12.275, 0.43, 14.598], [-16.135, 3.324, 15.628], [0.205, 0.667, 15.322], [-9.78, 1.529, 16.03], [-5.101, 1.721, 15.124], [-9.414, 4.489, 15.844], [-2.831, 1.715, 17.11], [-1.876, 4.54, 17.813], [-0.123, 1.827, 18.104], [-5.365, 2.247, 17.863], [-4.702, 5.013, 16.39], [-7.808, 0.173, 17.331], [-7.302, 2.905, 16.118], [-11.607, 4.949, 16.934], [-9.06, 3.137, 18.062], [-14.398, 4.732, 17.411], [-12.982, 2.051, 16.934], [-3.345, 5.91, 20.559], [-1.674, 2.708, 20.544], [-0.575, 0.057, 20.212], [-5.417, 5.088, 19.228], [-4.965, 2.857, 20.923], [-7.675, 4.01, 20.591], [-7.467, 1.335, 20.23], [-11.69, 3.395, 19.429], [-10.373, 0.946, 18.707], [-14.459, 3.383, 19.838], [-13.555, 0.541, 19.844]]}}, {"contact_face": "(110)", "contact_strains_percent": [5.2, -2.7], "area_angstrom2": 87.4, "formula": "As30Ga51Li60P29", "electron_barrier_eV": 0.16, "hole_barrier_eV": 1.65, "interface_energy_J_per_m2": -2.26, "rough_electron_barriers_at_the_semiconductors_upper_and_lower_faces_from_the_field_in_its_middle_eV": [0.24, 0.08], "depth_of_the_deepest_atom_whose_bonding_differs_from_the_bulks_angstrom": 5.9, "k_mesh": [4, 2, 1], "largest_force_eV_per_angstrom": 0.073, "relaxation_settled": true, "thickest_mixed_layer_angstrom": 8.1, "contact_atoms": 60, "contact_atoms_over_3.6_angstrom_from_the_semiconductors": 1, "structure_from_the_learned_potential": {"lattice_angstrom": [[3.93, 5.561, 0.0], [-11.791, 5.561, 0.0], [2.578, -3.949, 37.296]], "species": ["Ga", "As", "Li", "Li", "Li", "Li", "Li", "Li", "Li", "Li", "Li", "As", "P", "Li", "Li", "Li", "P", "Li", "P", "Li", "Li", "Li", "Li", "Li", "As", "Ga", "Ga", "Ga", "As", "As", "As", "Li", "Ga", "P", "P", "P", "Li", "Ga", "P", "Ga", "Ga", "Ga", "Ga", "Ga", "Ga", "Ga", "As", "As", "As", "As", "Ga", "P", "Ga", "P", "Ga", "P", "Ga", "P", "As", "Ga", "As", "Ga", "As", "Ga", "As", "Ga", "Ga", "P", "Ga", "P", "Ga", "P", "Ga", "P", "As", "Ga", "As", "Ga", "As", "Ga", "As", "Ga", "Ga", "P", "Ga", "P", "Ga", "P", "Ga", "P", "As", "Ga", "As", "Ga", "As", "Ga", "As", "Ga", "Ga", "P", "Ga", "P", "Ga", "P", "Ga", "P", "As", "As", "As", "As", "Li", "Ga", "Ga", "Ga", "Ga", "Ga", "P", "Ga", "Ga", "P", "P", "P", "Ga", "Li", "Li", "Li", "Li", "Li", "Li", "Li", "Li", "Li", "As", "As", "As", "Li", "Li", "Li", "Li", "Li", "Li", "Li", "Li", "Li", "Li", "P", "Ga", "Ga", "As", "P", "Li", "Li", "Li", "Li", "Li", "Li", "Li", "Li", "Li", "Li", "Li", "Li", "Li", "Li", "Li", "Li", "Li", "Li", "Li", "Li"], "cartesian_positions_angstrom": [[-7.316, 9.87, -17.169], [-2.554, 3.467, -17.106], [-5.276, 3.455, -16.631], [1.788, 3.192, -16.672], [-6.157, 6.488, -16.471], [-9.793, 6.004, -15.852], [-1.996, 5.721, -16.094], [0.595, 6.86, -15.798], [-0.545, 1.49, -15.903], [-4.074, 8.114, -15.522], [-7.725, 8.096, -15.309], [-1.787, 7.658, -14.483], [-9.928, 7.774, -14.304], [-0.34, 3.362, -14.14], [2.628, 4.644, -14.421], [-3.379, 3.341, -14.412], [-5.87, 7.116, -14.035], [-5.929, 9.623, -13.915], [-1.898, 1.435, -13.767], [-6.057, 4.652, -13.833], [-3.655, 6.307, -13.472], [-0.216, 6.274, -13.236], [-8.087, 6.457, -13.245], [0.331, 0.816, -13.139], [-7.914, 4.192, -12.004], [-9.891, 8.424, -11.949], [-1.934, 8.361, -11.9], [-5.755, 8.059, -11.851], [-7.734, 9.731, -11.926], [-3.909, 4.276, -11.96], [-0.106, 4.248, -11.785], [1.967, 5.592, -11.822], [-2.029, 2.749, -11.748], [-9.817, 6.967, -9.948], [-1.972, 7.004, -9.918], [-5.87, 6.837, -9.83], [-7.81, 8.326, -9.877], [-7.881, 5.468, -9.926], [-1.972, 1.39, -9.778], [-3.85, 5.542, -9.882], [-7.826, 11.174, -9.839], [-0.059, 5.622, -9.767], [-1.955, 8.297, -7.893], [-9.855, 8.308, -7.87], [-5.845, 8.254, -7.825], [-1.966, 2.745, -7.798], [-7.856, 4.16, -7.893], [-3.92, 4.168, -7.886], [-7.831, 9.744, -7.837], [-0.014, 4.179, -7.837], [-7.86, 5.592, -5.896], [-5.893, 6.923, -5.893], [-3.915, 5.596, -5.893], [-1.968, 6.958, -5.926], [0.006, 0.083, -5.842], [-9.812, 6.954, -5.929], [-0.013, 5.613, -5.864], [-1.971, 1.373, -5.888], [-7.861, 4.171, -3.931], [-5.896, 8.293, -3.931], [-3.93, 4.171, -3.931], [-1.965, 8.293, -3.931], [-7.861, 9.732, -3.931], [-9.826, 8.293, -3.931], [0.0, 4.171, -3.931], [-1.965, 2.732, -3.931], [-7.861, 5.61, -1.965], [-5.896, 6.951, -1.965], [-3.93, 5.61, -1.965], [-1.965, 6.951, -1.965], [0.0, 0.049, -1.965], [-9.826, 6.951, -1.965], [0.0, 5.61, -1.965], [-1.965, 1.39, -1.965], [-7.861, 4.171, 0.0], [-5.896, 8.293, 0.0], [-3.93, 4.171, 0.0], [-1.965, 8.293, 0.0], [-7.861, 9.732, 0.0], [-9.826, 8.293, 0.0], [0.0, 4.171, 0.0], [-1.965, 2.732, 0.0], [-7.861, 5.61, 1.965], [-5.896, 6.951, 1.965], [-3.93, 5.61, 1.965], [-1.965, 6.951, 1.965], [0.0, 0.049, 1.965], [-9.826, 6.951, 1.965], [0.0, 5.61, 1.965], [-1.965, 1.39, 1.965], [-7.861, 4.171, 3.931], [-5.896, 8.293, 3.931], [-3.93, 4.171, 3.931], [-1.965, 8.293, 3.931], [-7.861, 9.732, 3.931], [-9.826, 8.293, 3.931], [0.0, 4.171, 3.931], [-1.965, 2.732, 3.931], [-7.895, 5.582, 5.91], [-5.936, 6.942, 5.9], [-3.967, 5.646, 5.847], [-1.944, 6.963, 5.9], [-0.017, -0.001, 5.918], [-9.863, 6.91, 5.867], [0.075, 5.581, 5.906], [-1.938, 1.396, 5.902], [0.087, 4.209, 7.996], [-3.91, 4.164, 7.848], [-7.92, 9.663, 7.919], [-7.951, 4.178, 7.934], [-1.868, 5.645, 7.97], [-2.041, 8.388, 7.835], [-9.839, 8.175, 7.829], [-1.866, 2.7, 7.865], [-5.943, 8.22, 7.886], [-3.966, 5.652, 9.822], [-1.937, 1.53, 9.912], [-7.973, 11.162, 9.848], [-7.972, 5.569, 9.969], [-1.996, 7.139, 9.875], [-9.917, 6.911, 9.83], [-5.972, 6.909, 9.876], [0.039, 5.617, 10.261], [-6.005, 3.755, 11.186], [-3.8, 2.896, 10.325], [-6.315, 9.047, 10.928], [1.696, 3.568, 10.732], [-1.357, 3.743, 11.482], [-4.096, 7.526, 11.533], [-1.644, 6.35, 12.417], [-10.072, 5.95, 12.036], [3.049, 6.934, 12.182], [-8.127, 4.356, 12.231], [-3.816, 4.775, 12.131], [-8.267, 10.085, 12.203], [-6.349, 6.193, 12.498], [-5.889, 4.066, 14.125], [-6.333, 9.035, 13.739], [-2.92, 2.892, 13.494], [-8.373, 5.659, 14.41], [-3.954, 6.089, 14.327], [0.794, 5.075, 12.903], [2.292, 2.869, 13.524], [-0.011, 0.287, 14.388], [-4.872, 8.462, 15.921], [-6.263, 6.681, 14.971], [-0.437, 6.918, 14.866], [-4.05, 3.432, 16.156], [-6.186, 10.603, 16.19], [-0.145, 2.86, 13.999], [-1.676, 4.65, 15.109], [-10.619, 7.564, 16.105], [0.91, 4.672, 15.538], [-3.638, 1.233, 17.704], [-4.953, 5.816, 16.946], [-7.556, 8.341, 16.216], [-12.333, 5.307, 17.356], [-1.767, 2.029, 15.751], [-2.17, 7.217, 16.666], [-7.654, 5.41, 16.899], [-1.812, 6.253, 19.715], [-9.289, 9.035, 18.796], [-1.261, 1.573, 19.218], [-3.018, 4.338, 18.367], [-3.953, 7.895, 18.776], [-6.12, 9.544, 18.565], [-10.068, 6.442, 18.63], [-0.254, 3.933, 18.116], [-5.491, 3.737, 18.72], [-6.966, 6.998, 19.269]]}, "structure_relaxed_in_r2scan": {"lattice_angstrom": [[3.93, 5.561, 0.0], [-11.791, 5.561, 0.0], [2.878, -3.993, 37.286]], "species": ["Ga", "As", "Li", "Li", "Li", "Li", "Li", "Li", "Li", "Li", "Li", "As", "P", "Li", "Li", "Li", "P", "Li", "P", "Li", "Li", "Li", "Li", "Li", "As", "Ga", "Ga", "Ga", "As", "As", "As", "Li", "Ga", "P", "P", "P", "Li", "Ga", "P", "Ga", "Ga", "Ga", "Ga", "Ga", "Ga", "Ga", "As", "As", "As", "As", "Ga", "P", "Ga", "P", "Ga", "P", "Ga", "P", "As", "Ga", "As", "Ga", "As", "Ga", "As", "Ga", "Ga", "P", "Ga", "P", "Ga", "P", "Ga", "P", "As", "Ga", "As", "Ga", "As", "Ga", "As", "Ga", "Ga", "P", "Ga", "P", "Ga", "P", "Ga", "P", "As", "Ga", "As", "Ga", "As", "Ga", "As", "Ga", "Ga", "P", "Ga", "P", "Ga", "P", "Ga", "P", "As", "As", "As", "As", "Li", "Ga", "Ga", "Ga", "Ga", "Ga", "P", "Ga", "Ga", "P", "P", "P", "Ga", "Li", "Li", "Li", "Li", "Li", "Li", "Li", "Li", "Li", "As", "As", "As", "Li", "Li", "Li", "Li", "Li", "Li", "Li", "Li", "Li", "Li", "P", "Ga", "Ga", "As", "P", "Li", "Li", "Li", "Li", "Li", "Li", "Li", "Li", "Li", "Li", "Li", "Li", "Li", "Li", "Li", "Li", "Li", "Li", "Li", "Li"], "cartesian_positions_angstrom": [[-7.496, 9.993, -17.151], [-2.723, 3.412, -17.207], [-5.352, 3.43, -16.73], [1.559, 3.274, -16.76], [-6.396, 6.316, -16.43], [-9.867, 6.165, -15.967], [-1.962, 5.646, -16.215], [0.444, 6.825, -15.821], [-0.879, 1.711, -16.124], [-4.05, 7.874, -15.759], [-7.677, 8.268, -15.271], [-1.827, 7.629, -14.568], [-9.851, 7.892, -14.324], [-0.265, 3.439, -14.183], [2.475, 4.778, -14.716], [-3.38, 3.382, -14.553], [-5.854, 7.104, -14.05], [-5.646, 9.581, -14.161], [-1.885, 1.526, -13.802], [-6.049, 4.635, -13.848], [-3.627, 6.37, -13.396], [-0.23, 6.304, -13.278], [-8.098, 6.449, -13.321], [0.379, 0.737, -13.461], [-7.875, 4.186, -11.989], [-9.88, 8.407, -11.995], [-1.912, 8.275, -11.943], [-5.784, 8.116, -11.908], [-7.719, 9.784, -11.953], [-3.918, 4.269, -11.958], [-0.079, 4.277, -11.771], [2.009, 5.619, -11.937], [-2.005, 2.782, -11.787], [-9.802, 6.977, -9.902], [-1.962, 7.006, -9.86], [-5.874, 6.865, -9.849], [-7.812, 8.362, -9.943], [-7.877, 5.482, -9.936], [-1.947, 1.4, -9.797], [-3.854, 5.557, -9.911], [-7.808, 11.172, -9.874], [-0.037, 5.638, -9.778], [-1.956, 8.288, -7.877], [-9.84, 8.284, -7.871], [-5.854, 8.251, -7.855], [-1.955, 2.746, -7.835], [-7.855, 4.162, -7.888], [-3.92, 4.175, -7.892], [-7.833, 9.749, -7.843], [0.008, 4.181, -7.84], [-7.86, 5.591, -5.912], [-5.89, 6.932, -5.891], [-3.913, 5.596, -5.91], [-1.96, 6.96, -5.895], [0.009, 0.074, -5.866], [-9.81, 6.956, -5.9], [-0.004, 5.61, -5.881], [-1.965, 1.388, -5.889], [-7.861, 4.171, -3.931], [-5.896, 8.293, -3.931], [-3.93, 4.171, -3.931], [-1.965, 8.293, -3.931], [-7.861, 9.732, -3.931], [-9.826, 8.293, -3.931], [0.0, 4.171, -3.931], [-1.965, 2.732, -3.931], [-7.861, 5.61, -1.965], [-5.896, 6.951, -1.965], [-3.93, 5.61, -1.965], [-1.965, 6.951, -1.965], [0.0, 0.049, -1.965], [-9.826, 6.951, -1.965], [0.0, 5.61, -1.965], [-1.965, 1.39, -1.965], [-7.861, 4.171, 0.0], [-5.896, 8.293, 0.0], [-3.93, 4.171, 0.0], [-1.965, 8.293, 0.0], [-7.861, 9.732, 0.0], [-9.826, 8.293, 0.0], [0.0, 4.171, 0.0], [-1.965, 2.732, 0.0], [-7.861, 5.61, 1.965], [-5.896, 6.951, 1.965], [-3.93, 5.61, 1.965], [-1.965, 6.951, 1.965], [0.0, 0.049, 1.965], [-9.826, 6.951, 1.965], [0.0, 5.61, 1.965], [-1.965, 1.39, 1.965], [-7.861, 4.171, 3.931], [-5.896, 8.293, 3.931], [-3.93, 4.171, 3.931], [-1.965, 8.293, 3.931], [-7.861, 9.732, 3.931], [-9.826, 8.293, 3.931], [0.0, 4.171, 3.931], [-1.965, 2.732, 3.931], [-7.904, 5.589, 5.926], [-5.944, 6.954, 5.888], [-3.982, 5.635, 5.878], [-1.969, 6.975, 5.899], [-0.022, 0.003, 5.941], [-9.864, 6.93, 5.868], [0.036, 5.585, 5.908], [-1.961, 1.391, 5.889], [0.036, 4.189, 7.93], [-3.943, 4.182, 7.853], [-7.936, 9.703, 7.938], [-7.951, 4.19, 7.93], [-1.898, 5.643, 7.981], [-2.036, 8.372, 7.882], [-9.856, 8.208, 7.852], [-1.95, 2.701, 7.868], [-5.961, 8.244, 7.882], [-3.936, 5.652, 9.853], [-2.05, 1.545, 9.903], [-8.054, 11.207, 9.923], [-8.037, 5.641, 9.96], [-1.96, 7.103, 9.89], [-9.976, 6.951, 9.813], [-5.969, 6.915, 9.846], [0.063, 5.511, 10.206], [-5.994, 3.877, 10.931], [-3.874, 2.284, 11.633], [-6.332, 9.118, 10.878], [1.42, 3.234, 11.344], [-1.481, 3.668, 11.234], [-4.045, 7.57, 11.562], [-1.749, 6.146, 12.703], [-10.277, 6.181, 12.231], [2.617, 6.857, 12.435], [-8.163, 4.426, 12.128], [-3.841, 4.769, 12.124], [-8.315, 10.071, 12.133], [-6.393, 6.247, 12.456], [-5.789, 4.084, 14.018], [-6.29, 9.092, 13.716], [-2.369, 3.526, 13.838], [-8.374, 5.594, 14.357], [-4.015, 6.095, 14.377], [0.762, 5.012, 12.954], [2.695, 2.885, 13.798], [-0.089, 0.21, 14.419], [-4.898, 8.404, 15.887], [-6.352, 6.749, 14.85], [-0.161, 7.043, 14.675], [-3.793, 3.596, 16.08], [-6.188, 10.514, 16.08], [0.23, 2.684, 13.732], [-1.82, 5.279, 16.044], [-10.47, 7.442, 16.056], [0.799, 4.535, 15.503], [-3.513, 1.276, 17.483], [-4.938, 5.817, 16.902], [-7.523, 8.282, 16.281], [-12.314, 5.228, 17.313], [-1.454, 2.23, 15.781], [-2.061, 7.893, 16.337], [-7.668, 5.393, 16.828], [-1.611, 6.167, 19.529], [-9.068, 8.834, 18.85], [-1.098, 1.502, 19.175], [-2.857, 4.036, 18.463], [-3.79, 7.82, 18.578], [-6.013, 9.477, 18.41], [-9.979, 6.37, 18.557], [0.064, 3.841, 18.226], [-5.416, 3.815, 18.693], [-6.854, 6.977, 19.2]]}}], "notes_on_the_results": {"notes": ["in cells 1, 2 and 3 the two interfaces together are rich in the semiconductor's anions, as the search could choose among a face's endings and add atoms; a real contact with fewer to draw on could have another barrier", "in cell 1 none of the contact's atoms is clear of the semiconductor's, so the Fermi level is the reacted layer's, which needn't be a metal", "at electron barriers under 0.14 eV the Fermi level is inside r²SCAN's own conduction band, whose electrons may hold the barrier up", "in all of its cells the two crystals have mixed, so the interface isn't abrupt: the barrier there is that of the mixed layer found, and not of the contact's own crystal and face, and the interface energy includes the heat of that reaction, as far as this thin cell and short search let it go", "the search could add or remove atoms at the chemical potentials given, as if from a reservoir, and the interface energy includes what that gained; had the two crystals been their only source, with pure elements left over or the alloy's proportions shifted, the same cells would give −2.13 J/m², or less if those elements reacted in turn", "in cells 1, 2 and 3 the thin contact has sheared, changed its structure or lost its order, as most atoms in its middle have left its crystal's sites, and the interface energy includes what that gained"]}, "run_times": ["structure search with the learned potential PET-MAD, 3 runs (125 to 177 atoms): 481 to 837 s each on 16 vCPUs (AMD EPYC, Intel Xeon).", "r²SCAN relaxation in our DFT code, 3 runs (125 to 177 atoms): 118 to 759 s each on 16 vCPUs (AMD EPYC).", "r²SCAN single point in our DFT code (125 atoms): 341 s on 16 vCPUs (AMD EPYC).", "r²SCAN single point in our DFT code, 2 runs (170 to 177 atoms): 123 to 202 s each on 16 vCPUs (AMD EPYC)."]}